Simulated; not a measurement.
{"formula": "La6RhBi2", "space_group": "P-62m", "property": "electric field gradients and quadrupole couplings", "method": {"name": "r²SCAN+rVV10", "program": "dft", "known_error": "In our tests on 74 crystals, none a known magnet or with a U, 83 quadrupole couplings lay typically 10% from the measured ones, but small ones can be far off, and in four salts with nearly degenerate d orbitals Fe's Mössbauer splittings were mostly 1.6 to 3 times too large."}, "notes": ["The gradients are for atoms at rest. Vzz is the tensor's principal value of largest size. A coupling is the size of eQVzz/h, for the isotope's tabulated quadrupole moment Q (Stone, IAEA, INDC(NDS)-0833, 2021, and for Bi arXiv:2503.19488). A site's number counts its element's sites in the structure's order. The gradients are calculated with harder PAW data than usual, which can change the gradients at elements other than Bi by about a tenth.", "Spin–orbit coupling is left out, which can move the gradients at and beside Bi. In our tests it moved some heavy elements' by next to nothing, and Bi's in Bi₂Se₃ by over half.", "The remaining notes are on the crystal's structure and ground state.", "r²SCAN+rVV10 can give a metal moments that are too large, or that the real one lacks, and can choose the wrong order."], "caution": "Some of these results are doubtful; see the notes after them.", "structure": {"cell": {"a": 8.852, "c": 4.236}, "sites": [["La", "3f", 0.4096, 0, 0], ["La", "3g", 0.7644, 0, 0.5], ["Rh", "1a", 0, 0, 0], ["Bi", "2d", "1/3", "2/3", 0.5]], "relaxed_in": "r²SCAN+rVV10", "starting_structure": "a calculated one from the Alexandria database"}, "values": {"sites": {"La1": {"Vzz_1e21_V_per_m2": 10.5, "asymmetry": 0.0, "isotope": "139La", "quadrupole_coupling_size_MHz": 52.2, "highest_NQR_line_MHz": 11.2}, "La2": {"Vzz_1e21_V_per_m2": 2.51, "asymmetry": 0.78, "isotope": "139La", "quadrupole_coupling_size_MHz": 12.5, "highest_NQR_line_MHz": 2.51}, "Rh": {"Vzz_1e21_V_per_m2": 11.2, "asymmetry": 0.34}, "Bi": {"Vzz_1e21_V_per_m2": 4.15, "asymmetry": 0.96, "Vzz_axis": "at right angles to c (towards a neighbouring La)", "isotope": "209Bi", "quadrupole_coupling_size_MHz": 42.4, "highest_NQR_line_MHz": 6.51}}}, "ground_state": {"method": "r²SCAN+rVV10", "program": "dft", "energy_above_hull_meV_per_atom": 41, "magnetic_order": "ferromagnetic", "kind_of_order_is_decided_in_this_method": false}, "notes_on_the_results": {"notes": ["By Löwdin's projections, Bi's p orbital along the axis of Vzz holds 1.23 electrons, and the two across it 1.24 each on average. These counts move charge from anions to cations, so they compare only between sites with like neighbours, and to about 0.03 electron. In our tests an imbalance of under 0.2 electron followed the gradient poorly.", "At La1, La2 and Rh, a coarser mesh of k-points may change the gradient by up to a quarter, or by 0.04 × 10²¹ V/m² where it is small.", "The gradients are those of the magnetic state, whose order, uneven filling of the orbitals or slight distortion can give a site a gradient or an asymmetry that the structure's symmetry forbids. Where it makes a site's atoms differ, the largest is given. Vzz runs from +9.5 to +10.5 at La1 and from +0.86 to +2.51 at La2. An NQR line leaves out the hyperfine field of that order, which would split it.", "Where the asymmetry is near 1, Vzz's sign and axis say little.", "The remaining notes are on the crystal's structure and ground state.", "The magnetic order is undecided, since the lowest states are too close to rank with confidence.", "In its magnetic order, a distortion strains the crystal by up to 0.6% and shifts atoms by up to 0.07 Å, which is averaged out in the structure that is given."]}, "run_times": {"this_property": ["r²SCAN+rVV10 single point with electric field gradients, 2 runs (9 atoms, spin-polarised, 800 eV cutoff): 7.6 min (660 k-points) and 10 min (1,440 k-points) on 16 vCPUs.", "r²SCAN+rVV10 single point, 2 runs (9 atoms, 432 k-points, spin-polarised): 3.6 to 6.3 min each on 16 vCPUs.", "Together these used 7.4 vCPU-hours."]}}